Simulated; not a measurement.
{"formula": "BiVO4", "space_group": "Pbcn", "property": "dielectric response", "method": {"name": "r²SCAN perturbation theory, at 0 K", "program": "dft", "known_error": "In our tests of r²SCAN on salts of Pb or Bi, without spin–orbit coupling, no electronic permittivity under 10 was compared with a measurement."}, "notes": ["The indices and the reflectance, at normal incidence, hold well below the gap and above the vibrations, and the polarisability is by Clausius and Mossotti's relation. A single permittivity is a mean over directions, and the single index and the reflectance follow from the mean electronic permittivity. The principal indices are listed lowest first, and the birefringence is their spread.", "Tensors have x along a and y in the plane of a and b, and a Born tensor is that of the atom at its site's listed position, with a row for each direction of the field. An element's sites are numbered in the structure's order.", "The listed frequencies are harmonic, at Γ and transverse, with each degenerate set given once. Stability away from Γ wasn't calculated.", "The remaining notes are on the crystal's structure and ground state.", "A real form can lie above another if it is made at high pressure or temperature. DFT can also misrank two forms, as r²SCAN puts rutile above anatase, and hcp Co above bcc.", "With spin–orbit coupling a gap in r²SCAN is usually too narrow, so it needn't be nearer the real one than the gap without."], "caution": "Some of these results are doubtful; see the notes after them.", "structure": {"cell": {"a": 5.023, "b": 11.979, "c": 5.307}, "sites": [["Bi", "4c", 0, 0.1148, 0.25], ["V", "4c", 0, 0.3935, 0.25], ["O", "8d", 0.1467, 0.3076, 0.0436], ["O", "8d", 0.2442, 0.0343, 0.9154]], "relaxed_in": "r²SCAN", "starting_structure": "a measured one from the Crystallography Open Database"}, "values": {"static_permittivity": null, "electronic_permittivity": 5.64, "ionic_permittivity": null, "refractive_index": 2.37, "principal_refractive_indices": [2.327, 2.388, 2.408], "birefringence": 0.081, "reflectance_below_the_gap": 0.166, "electronic_polarisability_Å3_per_formula_unit": 11.6, "static_permittivity_tensor": null, "electronic_permittivity_tensor": [[5.8, 0, 0], [0, 5.42, 0], [0, 0, 5.7]], "born_charges_e": [{"site": "Bi", "mean": 5.35, "tensor": [[5.11, 0, 0.49], [0, 5.62, 0], [0.44, 0, 5.32]]}, {"site": "V", "mean": 4.46, "tensor": [[4.97, 0, 0.42], [0, 3.63, 0], [0.46, 0, 4.79]]}, {"site": "O1", "mean": -2.19, "tensor": [[-1.87, 0.29, 1.5], [0.4, -2.3, -0.53], [1.38, -0.48, -2.4]]}, {"site": "O2", "mean": -2.72, "tensor": [[-3.17, -1.13, 1.3], [-1.13, -2.33, 0.17], [1.31, -0.03, -2.66]]}], "infrared_active_frequencies_cm-1": [19, 33, 84, 95, 104, 119, 148, 158, 175, 186, 212, 223, 267, 296, 314, 380, 395, 417, 489, 637, 638, 700, 798, 815, 865], "permittivity_that_each_adds": null, "other_optical_frequencies_cm-1": [53, 59, 64, 72, 79, 91, 106, 110, 128, 151, 153, 156, 171, 181, 185, 188, 189, 214, 244, 281, 302, 306, 342, 356, 359, 370, 380, 387, 400, 412, 414, 415, 418, 469, 681, 682, 725, 741, 766, 805, 822, 887, 891, 897], "highest_polar_longitudinal_frequency_cm-1": 901}, "measured": ["Measured on BiVO4 (monoclinic scheelite (clinobisvanite), C2/c): highest zone-centre phonon 826 cm⁻¹ (powder, Raman spectroscopy).", "Measured on BiVO4 (C2/c): highest zone-centre phonon 820 cm⁻¹ (powder, symmetric V-O stretching, Raman-active modes only, Raman spectroscopy).", "Measured: refractive index 2.51 (pucherite, at 671 nm, greatest principal value).", "Measured: refractive index 2.5 (pucherite, at 589 nm, middle principal value).", "Measured: refractive index 2.41 (pucherite, orthorhombic, at 671 nm, least principal value, lithium line)."], "ground_state": {"method": "r²SCAN", "program": "dft", "energy_above_hull_meV_per_atom": 8, "magnetic_order": "none"}, "notes_on_the_results": {"notes": ["The static permittivity is too unsure to count as a result. A polar vibration, at 19 cm⁻¹, is too near zero to tell whether the crystal would distort, since for such a vibration a real frequency under 20 cm⁻¹ can't be told from an imaginary one. As calculated, the static permittivity would be 41.4 along a, 34.5 along b and 208 along c, with a mean of 94.5. The polar vibrations' mean frequency, weighted by what each adds and taken over inverse squares, is only roughly 24 cm⁻¹.", "The lowest optical vibration's kinetic energy is 73% Bi and 18% O, and the highest one's 83% O and 17% V.", "The structure's symmetry forbids piezoelectricity.", "The remaining notes are on the crystal's structure and ground state.", "The crystal lies 8 meV per atom above another structure of this formula, one from the Materials Project in space group I4_1/a.", "Without spin–orbit coupling, a wide gap in r²SCAN of an oxide of Bi is typically within about 10% of the measured edge of absorption."]}, "run_times": {"this_property": ["r²SCAN DFPT Γ-point phonons, permittivity and Born charges with their ground state (24 atoms, 48 k-points, further k-points of its own for the field's response): 6.5 min on 16 vCPUs (Intel Xeon).", "r²SCAN DFPT Γ-point phonons with their ground state (24 atoms, 192 k-points): 4.4 min on 16 vCPUs (Intel Xeon).", "Together these used 2.9 vCPU-hours."]}}